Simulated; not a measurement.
{"formula": "NaCe3GeS7", "space_group": "P6_3", "property": "magnetic ordering temperature, exchange couplings and magnons", "method": {"name": "r²SCAN fit to collinear orders' energies, with a classical Monte Carlo", "program": "The DFT code and UppASD 6.0.2", "known_error": "Our tests had too few crystals with such spins to give its error."}, "notes": ["These values belong to the calculated collinear order, which may well not be the real one, and another order would have others.", "The Curie–Weiss temperature is much rougher than an ordering temperature, and can have the wrong sign where couplings compete.", "With the same couplings, quantum spins S would have mean-field and Curie–Weiss temperatures (S + 1)/S times as large as these classical ones.", "The remaining notes are on the crystal's structure and ground state.", "r²SCAN leaves the 4f electron of trivalent Ce at the Fermi level, which can make an insulator a metal. A partly filled 4f shell has several states in r²SCAN, and a calculation can end in one that is up to 0.1 eV per atom above the lowest.", "r²SCAN can choose the wrong magnetic order, or give one to a crystal that really has none."], "caution": "Some of these results are doubtful; see the notes after them.", "structure": {"cell": {"a": 10.347, "c": 5.877}, "sites": [["Na", "2a", 0, 0, 0], ["Ce", "6c", 0.1278, 0.3603, 0.2699], ["Ge", "2b", "1/3", "2/3", 0.8541], ["S", "2b", "1/3", "2/3", 0.4815], ["S", "6c", 0.0907, 0.2562, 0.748], ["S", "6c", 0.1081, 0.587, 0.0053]], "relaxed_in": "r²SCAN", "starting_structure": "a calculated one from the Materials Project"}, "values": {"curie_temperature_K": null}, "ground_state": {"method": "r²SCAN", "program": "dft", "energy_above_hull_meV_per_atom": 2, "magnetic_order": "ferromagnetic", "kind_of_order_is_decided_in_this_method": false}, "notes_on_the_results": {"notes": ["Because of the f moments of Ce, none of the figures below is given as a value.", "The couplings are from the energies of collinear orders, with the relaxed crystal held. 13 runs were made, in cells of up to 48 atoms, of which 2 are left out, for moments that changed their sizes or directions. The k-meshes have 24 to 45 points.", "They are fitted to E = −Σ J e·e over pairs of unit vectors, so a positive J favours parallel spins. There are 7 couplings, out to 7.2 Å, which take in those of longer bonds. Of the couplings, 1 is too small to tell from none, and taken as none. The fit misses the energies by 0.01 meV per spin, where those energies span 0.76 meV per spin. The spins are Ce 1.0 μB, by the orders' net moments. Spin–orbit coupling is left out, and the functional describes the f moments of Ce badly, so what follows may be far from the truth.", "The chief couplings in meV, each with the first atom's number of such neighbours: Ce–Ce +0.13 (2 at 4.40 Å), +0.09 (2 at 4.40 Å), +0.07 (2 at 4.85 Å), +0.16 (2 at 5.62 Å), −0.11 (2 at 5.67 Å), +0.04 (2 at 5.88 Å).", "All of one atom's couplings add up to: Ce +0.75 meV.", "Cooled in UppASD, the model ends in a spiral or canted state, 0.02 meV per spin below this order. That gain is 5.2% of the cooled state's energy. In that state the Ce–Ce pairs at 4.40 Å that are parallel in this order have a mean cosine of +0.54, and the Ce–Ce pairs at 5.67 Å that are parallel in this order have a mean cosine of −0.36.", "In a classical Monte Carlo (UppASD) the cooled state orders at 1.5 K, against 3.1 K in mean field. That state isn't the collinear order that was calculated. The Curie–Weiss temperature is +2.9 K.", "The fit has strong couplings of opposite signs at about 5.6 Å. They may stand in for a longer bond that it lacks, in which case its ordering temperature and magnons may be far off.", "The remaining notes are on the crystal's structure and ground state.", "The magnetic order is undecided, since the lowest states are too close to rank with confidence.", "Beside the open 4f shell of trivalent Ce, the gap in r²SCAN usually opens at the 4f levels, and one of this size was typically a third of HSE06's in our tests."]}, "run_times": {"this_property": ["r²SCAN single point, 13 runs (spin-polarised): from 9.3 min (24 atoms, 45 k-points) to 80 min (48 atoms, 24 k-points) on 16 vCPUs (AMD EPYC), summing to 9.4 h.", "r²SCAN single point, with its SCF unconverged, 2 runs (spin-polarised): 6.2 min (24 atoms, 45 k-points) and 72 min (48 atoms, 24 k-points) on 16 vCPUs (AMD EPYC).", "UppASD, classical Heisenberg Monte Carlo temperature scan with the model's ground state (6 spins and 36 couplings per cell, supercells of some thousands of spins): 27 s on 16 vCPUs (AMD EPYC).", "Together these used 172 vCPU-hours."]}}